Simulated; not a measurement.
{"formula": "Ba2Ni(PO4)2", "space_group": "P2_1/c", "property": "orbital make-up of the electronic states", "method": {"name": "r²SCAN+U (U = 2.4 eV on Ni), with Löwdin's projections of the states", "program": "our DFT code", "known_error": "In our tests on eleven compounds of Cr to Ni, VASP's U, which acts on other orbitals than our DFT code's, gave the d states 1 to 9 points more of the valence edge, in one made the lowest empty state another band's, and moved the d states' centre up by up to 0.4 eV and the anion's p down by up to 0.6 in the five where those were compared, while another choice of orbitals often changes a share by 10 to 60% of itself."}, "notes": ["Our DFT code projects the states on free atoms' orbitals, made orthogonal by Löwdin's method, and our own script averages over energy, so counts and shares are approximate.", "A shell's centre is the mean energy of the middle 80% of its filled states, over all its element's atoms, and its marks are the means around their 10% and 90% points. Its count includes its share of the bonds, so a formally empty shell has one too.", "What a shell has below the lowest energy that is counted, as in the 2s bands of N, O and F, is left out, so its count can be short.", "Energies are from the valence-band top, and states are counted down to −12 eV, or −17 for Ba 5p. A shell may have gaps between its marks, so its centre is a mean and needn't be a level. Weight in a distant band can pull a mark far out, and the centre too.", "The U lowers the filled states of the shell that it acts on and raises the empty ones, so these figures depend on its size.", "The shares of the highest filled and the lowest empty state are means over any states that are degenerate with them. Those within 0.3 eV can differ, since a flatter band nearby can outweigh that state.", "The rest of the states lies in shells that aren't named, such as most elements' outer s, or in no orbital, as between the atoms. Most metals' empty p shells aren't projected on, so their neighbours' counts and shares take in part of that weight.", "The empty d shell of Ba is projected on for the shares, and not for the counts.", "The d shell of Ba is wide enough to take in part of the neighbours' states, so its weight in the filled states can be too high.", "These states are calculated without spin–orbit coupling, which would split Ba 5p.", "The remaining notes are on the crystal's structure and ground state.", "In our tests on oxides of divalent Mn or Ni, the gap in r²SCAN with a U was mostly too narrow, by up to 1.8 eV.", "r²SCAN+U can choose the wrong magnetic order, or give one to a crystal that really has none."], "values": {"filled_shells": {"Ba 5p": {"electrons_per_atom": 5.9, "centre_eV": -10.37, "lower_mark_eV": -10.5, "upper_mark_eV": -9.0}, "Ni 3d": {"electrons_per_atom": 8.2, "centre_eV": -2.29, "lower_mark_eV": -4.8, "upper_mark_eV": -0.6}, "P 3p": {"electrons_per_atom": 1.1, "centre_eV": -4.8, "lower_mark_eV": -5.8, "upper_mark_eV": -2.5}, "O 2p": {"electrons_per_atom": 5.2, "centre_eV": -2.59, "lower_mark_eV": -6.0, "upper_mark_eV": -0.3}}, "shares_within_0.3_eV_of_the_valence_band_top_percent": {"O 2p": 85, "Ni 3d": 11, "Ba 5d": 1, "the rest": 2}, "shares_within_0.3_eV_of_the_conduction_band_bottom_percent": {"Ni 3d": 85, "O 2p": 8, "Ba 5d": 1, "P 3p": 1, "the rest": 4}, "shares_of_the_highest_filled_state_percent": {"O 2p": 90, "Ni 3d": 7, "Ba 5d": 1, "the rest": 2}, "shares_of_the_lowest_empty_state_percent": {"Ni 3d": 86, "O 2p": 8, "Ba 5d": 1, "P 3p": 1, "the rest": 4}}, "structure": {"cell": {"a": 5.325, "b": 8.826, "c": 16.908, "beta": 107.63}, "sites": [["Ba", "4e", 0.029, 0.1536, 0.2699], ["Ba", "4e", 0.1786, 0.7044, 0.981], ["Ni", "4e", 0.4081, 0.0105, 0.1335], ["P", "4e", 0.1902, 0.0851, 0.9214], ["P", "4e", 0.4185, 0.113, 0.6665], ["O", "4e", 0.0946, 0.6349, 0.6265], ["O", "4e", 0.2269, 0.0848, 0.0141], ["O", "4e", 0.2433, 0.0291, 0.5892], ["O", "4e", 0.2407, 0.5711, 0.3873], ["O", "4e", 0.2921, 0.6141, 0.8335], ["O", "4e", 0.3095, 0.2233, 0.1666], ["O", "4e", 0.3874, 0.1939, 0.8999], ["O", "4e", 0.3918, 0.0315, 0.7447]], "relaxed_in": "r²SCAN+U (U = 2.4 eV on Ni)", "starting_structure": "a measured one from the Crystallography Open Database"}, "ground_state": {"method": "r²SCAN+U", "program": "our DFT code", "energy_above_hull_meV_per_atom": 19, "magnetic_order": "antiferromagnetic"}, "notes_on_the_results": {"notes": ["The highest energy at which Ba 5p holds most of the states is −10.13 eV, and the next band begins 2.20 eV above that."]}, "run_times": {"this_property": ["Our DFT code, r²SCAN+U single point with density of states, 2 runs (104 atoms, 3×3×3 k-mesh, 168-point k-mesh for the density of states, spin-polarised): 15 to 19 min each on 16 vCPUs (AMD EPYC).", "Of these, the runs added for the analysis of the shells (methods run: r²SCAN+U) used 4.0 vCPU-hours.", "Of these, the runs added for the analysis of the band edges (methods run: r²SCAN+U) used 5.0 vCPU-hours.", "A calculation may also rest on runs that weren't added for it."]}}